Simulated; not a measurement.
{"subject": "A step of wet etching: the Si–O bond of Si(OH)₃–OSi(OH)₃, attacked in water by F⁻, with 1 further water molecule", "context": "The cluster is a free molecule that stands for one site of SiO₂, with no lattice to hold it. The etchant is met in ammonium fluoride and buffered HF. Clusters and etchants are crossed systematically, so this needn't be a workable etch, and one step's rate isn't a film's etch rate.", "cluster_smiles": "O[Si](O)(O)[O:2][Si:1](O)(O)O", "etchant_smiles": "[F-:3]", "numbered_atoms": "1 is the centre, 2 leaves it, and 3 or an atom like it attacks. Protons on N, O, S and halogens are free to move, so the names are of the starting forms.", "total_charge": -1, "method": {"search": "A learned potential (OrbMol-v2), with a correction for the solvent that we fitted to DFT, searched at random for the complexes, intermediates and saddles, with protons passing directly or by way of the other molecules. It kept only paths on which the named etchant breaks the named bond, though a water may bind the centre too, and which leave the cluster's other bonds whole. So an attack by another of the molecules, on another bond or on a capping group may be faster. Most of that search ran on a quicker network that we taught to copy the potential, which then refined the lowest. All structures are closed shells, so no path by way of radicals, or of the solid's own electrons and holes, was searched.", "structures_and_vibrations": "B3LYP-D4 in PySCF, in a C-PCM continuum of water with SMD's radii (but at least 2 Å for metals), then converged the lowest candidates, followed each saddle downhill to both its ends by relaxations in short steps, and gave the vibrations, by differences of its forces. Its basis is def2-SVP on H to F, and def2-TZVP on heavier atoms without the main groups' f functions, with diffuse functions on N, chalcogens and halogens. Every structure, vibration and energy here is from DFT or beyond. ", "energies": "Final energies are single points by PySCF, in the def2-TZVPD basis with density fitting, in SMD's continuum of water at 25 °C, with SMD18's radii for Br and I and at least 2 Å for each metal. Elements past Kr have def2's scalar-relativistic core potentials, and there is no other relativity, no spin–orbit coupling and no counterpoise correction. The second continuum is C-PCM, with 1.2 times the van der Waals radii (1.32 Å for H, and at least 2.4 Å for metals) and no surface tensions. The values in a vacuum are on the same structures. There most ions with two or more negative charges don't bind their last electrons, which only the basis holds in. CCSD(T) is a composite estimate of its basis limit in a vacuum, with ωB97M-V's solvation energy added: Hartree–Fock in quadruple zeta, MP2's correlation extrapolated from triple and quadruple zeta (both by PySCF), and Psi4's DLPNO-CCSD(T) less its local MP2 in triple zeta, with its normal cut-offs, but for a tight one on pairs and looser ones on triples. The bases are jun-cc-pV(n+d)Z for H, B to F and Al to Cl, cc-pwCVnZ for the d block, and aug-cc-pwCVnZ less its highest diffuse shell for the heavier p block, with core potentials from Cu on. The d block's outer cores and the heavier p block's d shells are correlated, and other cores are frozen. On 14 small reactions of ours, the local approximation was 0.014 eV (0.6% of their mean size) from canonical CCSD(T) on average, and at most 0.04 eV (3%), and bound every complex a little too weakly.", "charges_and_bond_orders": "Charges, Wiberg's bond orders (both in intrinsic atomic orbitals) and frontier levels are ωB97M-V's in SMD. Atoms are numbered by their lines in that point's own structure, and angles are in degrees.", "free_energies": "A free energy adds to each method's energy the zero-point and thermal terms of a rigid rotor and harmonic oscillator, with Grimme's free-rotor entropy for soft modes, at 1 mol/L. Each state is the lowest arrangement that was found for it, with no symmetry number or entropy of conformers, so values are for one bond. Changes of conformer and of hydrogen bonds, the moves of protons away from an intermediate's centre or within the reactants' and products' complexes, and a metal's uptake of water are all taken to be fast.", "barriers_and_rates": "The barrier is the largest rise in free energy along the path, from the separate reactants, their complex, or any intermediate that is reached before that rise's top. B3LYP-D4, with estimated thermal terms, judges which minima off the path are so reached. But where such a minimum seemed deep enough to raise the barrier, and its way in lay within about 30 kJ/mol of that top, ωB97M-V at 25 °C settles it for all methods. Every method's barrier is along the path that is lowest by ωB97M-V, which needn't be its own lowest. Rates are Eyring's, with no tunnelling or recrossing. The continuum is that of pure water at 25 °C at every temperature, which is a rough stand-in for a hot or concentrated bath, and its own entropy is counted in the energy. Bringing molecules together costs a gas's entropy here, so a barrier from the separate reactants probably grows too fast with temperature, by roughly 15 kJ/mol in 100 K, and these rates give no reliable activation energy."}, "known_errors": "These calculations missed their check against measurements, in every method. On 31 measured rates of molecules in water, ωB97M-V's barriers are 13 kJ/mol (17%) off on average, which is over a hundredfold in rate. It orders 49 of 53 clearly different pairs of molecules' rates rightly, but its differences are about as far off as the measured ones are large. Against 19 etch rates of Si, Ge and their compounds, each taken as one site's barrier, it's 27 kJ/mol (30%) off, and orders only 16 of 21 clear pairs rightly, so it doesn't predict selectivities. Its 22 activation energies are 30 kJ/mol (51%) too low on average. No molecule tested an oxidation, fluoride's attack on Si, or any bond of Si or Ge but Si–O, and nothing tested HfO₂, ZrO₂, a low-k film or any III–V compound but AlN. For Si–O bonds, ωB97M-V's barriers are 13 kJ/mol (19%) too high on average for four methylsiloxanes with H₃O⁺ and OH⁻, but 30 (30%) too low against six etch rates of silica. The continuum alone hydrates a small ion too weakly, so with few waters the separate reactants lie too high, by tens of kJ/mol where there are none, and the levels above them are too low. The barrier can still be much higher, with so little water to carry a proton or hydrate the group that leaves. In our own tests, three new searches in place of the one, with an earlier and less thorough way of following them up, moved 102 barriers by 4 kJ/mol (6%) on average, 13 of them by over 10, and by at most 26. Converging and vibrating the structures again in a triple-zeta basis on every atom moved 21 smaller cases' barriers by 1.2 kJ/mol (1.4%) on average, and by at most 4. The forces leave out the grid's response. Adding it, on a finer grid, moved 34 structures' free energies by 0.3 kJ/mol on average (0.4% of a typical barrier), and by at most 3.", "separate_reactants": {"about": "The zero of every level is the cluster alone at 1 mol/L, and the etchant together with its waters at 1 mol/L, each in the continuum.", "cluster": {"centre": "Si6", "centre's_charge": 1.98, "centre's_neighbours": [{"atoms": "Si6–O5", "group": "O(Si), which leaves", "length_ang": 1.624, "bond_order": 0.7, "charge": -1.03, "hydrogen_bonds_accepted": 0}, {"atoms": "Si6–O7", "group": "OH", "length_ang": 1.631, "bond_order": 0.75, "charge": -0.92, "hydrogen_bonds_accepted": 0, "angle_from_the_leaving_atom": 113}, {"atoms": "Si6–O8", "group": "OH", "length_ang": 1.633, "bond_order": 0.75, "charge": -0.92, "hydrogen_bonds_accepted": 0, "angle_from_the_leaving_atom": 106}, {"atoms": "Si6–O9", "group": "OH", "length_ang": 1.634, "bond_order": 0.76, "charge": -0.92, "hydrogen_bonds_accepted": 0, "angle_from_the_leaving_atom": 110}], "highest_filled_eV": -11.518, "lowest_empty_eV": 0.468}, "etchant_with_its_waters": {"molecules": "F⁻ + H₂O", "highest_filled_eV": -10.599}}, "mechanism": "associative: the centre takes a new group, and the bond breaks afterwards", "lowest_path_found": [{"point": "the reactants' complex", "molecules": "Si₂H₆O₇ + F⁻ + H₂O", "free_energy_at_25_C_kJ_per_mol": {"ωB97M-V": -37.7, "PBE0-D3(BJ)": -40.7, "r²SCAN-D4": -48.3, "LC-ωPBE-D3(BJ)": -31.2, "CCSD(T)": -36.3, "ωB97M-V in C-PCM": -42.5}, "energy_without_thermal_terms_by_ωB97M-V_kJ_per_mol": -98.9, "centre": "Si6", "centre's_charge": 1.95, "centre's_neighbours": [{"atoms": "Si6–O5", "group": "O(Si), which leaves", "length_ang": 1.637, "bond_order": 0.7, "charge": -1.03, "hydrogen_bonds_accepted": 0}, {"atoms": "Si6–O7", "group": "OH", "length_ang": 1.632, "bond_order": 0.76, "charge": -0.91, "hydrogen_bonds_accepted": 0, "angle_from_the_leaving_atom": 111}, {"atoms": "Si6–O8", "group": "OH", "length_ang": 1.636, "bond_order": 0.75, "charge": -0.94, "hydrogen_bonds_accepted": 0, "angle_from_the_leaving_atom": 110}, {"atoms": "Si6–O9", "group": "OH", "length_ang": 1.631, "bond_order": 0.77, "charge": -0.96, "hydrogen_bonds_accepted": 0, "angle_from_the_leaving_atom": 109}]}, {"point": "saddle 1", "what": "Between the two ends of its descents, Si6–F10 forms.", "unstable_mode_per_cm": "157i", "that_mode_mostly_changes": ["Si6–F10"], "free_energy_at_25_C_kJ_per_mol": {"ωB97M-V": -11.5, "PBE0-D3(BJ)": -4.3, "r²SCAN-D4": -15.9, "LC-ωPBE-D3(BJ)": -0.3, "CCSD(T)": -9.3, "ωB97M-V in C-PCM": -8.7}, "energy_without_thermal_terms_by_ωB97M-V_kJ_per_mol": -73.7, "centre": "Si6", "centre's_charge": 1.91, "centre's_neighbours": [{"atoms": "Si6–O5", "group": "O(Si), which leaves", "length_ang": 1.652, "bond_order": 0.67, "charge": -1.03, "hydrogen_bonds_accepted": 0}, {"atoms": "Si6–O7", "group": "OH", "length_ang": 1.69, "bond_order": 0.65, "charge": -0.95, "hydrogen_bonds_accepted": 0, "angle_from_the_leaving_atom": 95}, {"atoms": "Si6–O8", "group": "OH", "length_ang": 1.663, "bond_order": 0.72, "charge": -0.93, "hydrogen_bonds_accepted": 0, "angle_from_the_leaving_atom": 118}, {"atoms": "Si6–O9", "group": "OH", "length_ang": 1.662, "bond_order": 0.72, "charge": -0.92, "hydrogen_bonds_accepted": 0, "angle_from_the_leaving_atom": 118}, {"atoms": "Si6–F10", "group": "F", "length_ang": 2.086, "bond_order": 0.27, "charge": -0.67, "hydrogen_bonds_accepted": 2, "angle_from_the_leaving_atom": 85}]}, {"point": "intermediate 1", "what": "an adduct", "molecules": "Si₂H₆O₇F⁻ + H₂O", "free_energy_at_25_C_kJ_per_mol": {"ωB97M-V": -26.3, "PBE0-D3(BJ)": -23.2, "r²SCAN-D4": -31.2, "LC-ωPBE-D3(BJ)": -17.4, "CCSD(T)": -29.0, "ωB97M-V in C-PCM": -29.7}, "energy_without_thermal_terms_by_ωB97M-V_kJ_per_mol": -93.6, "centre": "Si6", "centre's_charge": 1.91, "centre's_neighbours": [{"atoms": "Si6–O5", "group": "O(Si), which leaves", "length_ang": 1.741, "bond_order": 0.55, "charge": -1.05, "hydrogen_bonds_accepted": 0}, {"atoms": "Si6–O7", "group": "OH", "length_ang": 1.681, "bond_order": 0.69, "charge": -0.93, "hydrogen_bonds_accepted": 0, "angle_from_the_leaving_atom": 92}, {"atoms": "Si6–O8", "group": "OH", "length_ang": 1.695, "bond_order": 0.65, "charge": -0.88, "hydrogen_bonds_accepted": 1, "angle_from_the_leaving_atom": 91}, {"atoms": "Si6–O9", "group": "OH", "length_ang": 1.694, "bond_order": 0.66, "charge": -0.9, "hydrogen_bonds_accepted": 1, "angle_from_the_leaving_atom": 91}, {"atoms": "Si6–F10", "group": "F", "length_ang": 1.743, "bond_order": 0.47, "charge": -0.67, "hydrogen_bonds_accepted": 0, "angle_from_the_leaving_atom": 180}]}, {"point": "saddle 2", "what": "Between the two ends of its descents, Si6–O5 breaks.", "unstable_mode_per_cm": "133i", "that_mode_mostly_changes": ["O5–Si6"], "free_energy_at_25_C_kJ_per_mol": {"ωB97M-V": 9.7, "PBE0-D3(BJ)": 12.0, "r²SCAN-D4": 2.2, "LC-ωPBE-D3(BJ)": 20.9, "CCSD(T)": 7.6, "ωB97M-V in C-PCM": 7.6}, "energy_without_thermal_terms_by_ωB97M-V_kJ_per_mol": -46.4, "centre": "Si6", "centre's_charge": 1.94, "centre's_neighbours": [{"atoms": "Si6–O5", "group": "O(Si), which leaves", "length_ang": 2.333, "bond_order": 0.21, "charge": -1.07, "hydrogen_bonds_accepted": 1}, {"atoms": "Si6–O7", "group": "OH", "length_ang": 1.64, "bond_order": 0.76, "charge": -0.93, "hydrogen_bonds_accepted": 0, "angle_from_the_leaving_atom": 87}, {"atoms": "Si6–O8", "group": "OH", "length_ang": 1.653, "bond_order": 0.73, "charge": -0.93, "hydrogen_bonds_accepted": 0, "angle_from_the_leaving_atom": 79}, {"atoms": "Si6–O9", "group": "OH", "length_ang": 1.639, "bond_order": 0.75, "charge": -0.93, "hydrogen_bonds_accepted": 0, "angle_from_the_leaving_atom": 85}, {"atoms": "Si6–F10", "group": "F", "length_ang": 1.649, "bond_order": 0.55, "charge": -0.63, "hydrogen_bonds_accepted": 0, "angle_from_the_leaving_atom": 175}], "other_imaginary_modes_counted_as_real_per_cm": ["18i"]}, {"point": "the products' complex", "molecules": "SiH₄O₄ + SiH₂O₃F⁻ + H₂O", "free_energy_at_25_C_kJ_per_mol": {"ωB97M-V": -11.0, "PBE0-D3(BJ)": -15.9, "r²SCAN-D4": -23.5, "LC-ωPBE-D3(BJ)": -1.9, "CCSD(T)": -14.1, "ωB97M-V in C-PCM": -12.0}, "energy_without_thermal_terms_by_ωB97M-V_kJ_per_mol": -68.1, "centre": "Si6", "centre's_charge": 1.94, "centre's_neighbours": [{"atoms": "Si6–O5", "group": "OH(Si), which leaves", "length_ang": 3.576, "bond_order": 0, "charge": -0.97, "hydrogen_bonds_accepted": 0}, {"atoms": "Si6–O7", "group": "OH", "length_ang": 1.638, "bond_order": 0.74, "charge": -0.95, "hydrogen_bonds_accepted": 0}, {"atoms": "Si6–O8", "group": "O", "length_ang": 1.579, "bond_order": 0.97, "charge": -1.09, "hydrogen_bonds_accepted": 2}, {"atoms": "Si6–O9", "group": "OH", "length_ang": 1.649, "bond_order": 0.72, "charge": -0.93, "hydrogen_bonds_accepted": 0}, {"atoms": "Si6–F10", "group": "F", "length_ang": 1.637, "bond_order": 0.58, "charge": -0.61, "hydrogen_bonds_accepted": 0}]}], "barrier": {"at_25_C_kJ_per_mol": {"ωB97M-V": 47.4, "PBE0-D3(BJ)": 52.8, "r²SCAN-D4": 50.6, "LC-ωPBE-D3(BJ)": 52.0, "CCSD(T)": 43.9, "ωB97M-V in C-PCM": 50.1}, "range_over_the_methods_kJ_per_mol": 8.9, "that_range_as_percent_of_ωB97M-V's_barrier": 19, "by_ωB97M-V_it_runs": "from the reactants' complex to saddle 2", "its_parts_by_ωB97M-V_kJ_per_mol": {"energy_in_a_vacuum": 67.6, "the_continuum": -15.1, "zero_point_energy": -3.0, "thermal_enthalpy": 0.8, "minus_T_times_entropy": -2.9}, "the_same_rise_by_the_structures'_B3LYP-D4_kJ_per_mol": 62.5}, "rates": [{"celsius": 25, "barrier_by_ωB97M-V_kJ_per_mol": 47.4, "log10_of_the_rate_per_second_with_1_mol_per_L_of_etchant": {"ωB97M-V": 4.5, "PBE0-D3(BJ)": 3.6, "r²SCAN-D4": 3.9, "LC-ωPBE-D3(BJ)": 3.7, "CCSD(T)": 5.1, "ωB97M-V in C-PCM": 4.0}, "log10_of_the_dilute_rate_constant_from_the_separate_reactants_by_ωB97M-V_L_per_mol_s": "so high that the reactants' meeting would limit it"}, {"celsius": 80, "barrier_by_ωB97M-V_kJ_per_mol": 47.0, "log10_of_the_rate_per_second_with_1_mol_per_L_of_etchant": {"ωB97M-V": 5.9, "PBE0-D3(BJ)": 5.1, "r²SCAN-D4": 5.4, "LC-ωPBE-D3(BJ)": 5.2, "CCSD(T)": 6.4, "ωB97M-V in C-PCM": 5.5}}], "net_reaction": {"about": "That bond's reaction with the neutral reagent, between separate molecules in the continuum with no explicit water, each at 1 mol/L but for water, which is pure. Against eight measured equilibria, ωB97M-V's net reactions are 28 kJ/mol (109%) too favourable for the four in which HF replaces a borate's OH, and 6 (47%) off on average for the rest. Against the NBS tables (Wagman et al., J. Phys. Chem. Ref. Data 11, Suppl. 2, 1982), ωB97M-V in SMD hydrates a lone HF 14 kJ/mol (43%) too weakly, and a water 4 kJ/mol (16%) too strongly, which by itself makes the side with HF too high.", "smiles": "F + O[Si](O)(O)O[Si](O)(O)O >> O[Si](O)(O)F + O[Si](O)(O)O", "free_energy_at_25_C_kJ_per_mol": {"ωB97M-V": -34.1, "PBE0-D3(BJ)": -32.7, "r²SCAN-D4": -37.0, "LC-ωPBE-D3(BJ)": -31.2, "CCSD(T)": -33.4, "ωB97M-V in C-PCM": -30.8}, "energy_without_thermal_terms_by_ωB97M-V_kJ_per_mol": -21.6}, "starts_in_the_search": 10881, "series": ["Si–OSi(OH)₃, with OH or F on the centre, in which what changes is the number of F groups on the centre", "Si(OH)–OSi(OH)₃, with OH or OSi(OH)₃ on the centre, in which what changes is the number of OSi(OH)₃ groups on the centre", "Si(OH)₃ bound to another Si through O, in which what changes is the group that leaves", "Si(OH)₃ bound to a glass's dopant through O, in which what changes is the group that leaves", "Si–OSi(OH)₃, with OH or CH₃ on the centre, in which what changes is the number of CH₃ groups on the centre", "M(OH)₃–OM(OH)₃, in which what changes is the element M", "M(OH)₃–OSi(OH)₃, in which what changes is the element M", "Si(OH)₃–OSi(OH)₃ with each etchant"], "structures_ang": {"the separate cluster": ["O -1.557 0.473 2.389", "Si -0.546 -0.387 1.442", "O -1.241 -1.705 0.764", "O 0.661 -0.760 2.476", "O -0.027 0.503 0.187", "Si 0.542 0.548 -1.333", "O -0.601 0.223 -2.450", "O 1.672 -0.627 -1.416", "O 1.112 2.045 -1.658", "H -2.380 0.815 2.008", "H -1.608 -2.391 1.341", "H 1.400 -1.299 2.157", "H -1.300 0.872 -2.620", "H 2.145 -0.771 -2.250", "H 1.728 2.463 -1.038"], "the reactants' complex": ["O -0.964 -0.673 -3.093", "Si -0.786 -0.134 -1.563", "O -0.766 1.497 -1.543", "O -2.067 -0.765 -0.765", "O 0.604 -0.697 -0.906", "Si 1.552 -0.699 0.429", "O 2.888 -1.605 0.190", "O 0.772 -1.450 1.656", "O 1.973 0.834 0.792", "F -0.208 2.181 0.865", "O -1.494 0.134 1.789", "H -0.324 -0.394 -3.765", "H -0.557 1.890 -0.642", "H -2.078 -0.542 0.195", "H 3.527 -1.325 -0.483", "H -0.083 -1.023 1.897", "H 1.194 1.467 0.852", "H -2.097 0.284 2.532", "H -1.086 1.019 1.564"], "saddle 1": ["O 0.436 1.574 1.588", "Si 0.785 1.595 -0.020", "O 2.263 0.988 -0.354", "O 0.899 3.150 -0.513", "O -0.386 0.810 -0.831", "Si -1.380 -0.503 -0.703", "O -2.294 -0.135 -2.076", "O -2.620 -0.451 0.404", "O -0.810 -1.977 -1.218", "F -0.263 -0.960 0.998", "O 2.275 -1.559 0.606", "H 0.100 0.688 1.838", "H 2.416 0.059 -0.045", "H 0.115 3.715 -0.443", "H -2.998 -0.768 -2.274", "H -2.327 -0.684 1.298", "H -0.278 -2.439 -0.555", "H 2.745 -1.651 1.449", "H 1.321 -1.453 0.849"], "intermediate 1": ["O 0.867 -0.998 2.263", "Si 1.440 -0.092 1.026", "O 3.040 -0.488 1.024", "O 1.279 1.523 1.332", "O 0.709 -0.420 -0.368", "Si -0.459 0.231 -1.482", "O 0.364 -0.391 -2.810", "O -1.689 -0.680 -0.753", "O -0.157 1.805 -0.933", "F -1.634 0.874 -2.598", "O -1.780 -1.384 1.857", "H -1.800 -1.118 0.900", "H 3.622 0.029 0.449", "H 0.749 1.938 0.611", "H 1.161 -0.868 -2.540", "H -2.555 -0.545 -1.164", "H -0.712 2.479 -1.349", "H -2.333 -0.731 2.313", "H -0.112 -1.164 2.224"], "saddle 2": ["O 0.394 -2.769 0.762", "Si 0.003 -1.571 -0.303", "O -1.225 -2.307 -1.127", "O 1.269 -1.287 -1.352", "O -0.323 -0.165 0.351", "Si -0.319 1.975 -0.577", "O 0.772 1.401 -1.659", "O -1.914 1.575 -0.743", "O 0.221 2.460 0.893", "F -0.448 3.481 -1.238", "O 0.233 0.426 2.818", "H 1.066 -2.567 1.429", "H -1.648 -1.801 -1.836", "H 1.497 -1.953 -2.018", "H 1.053 0.464 -1.599", "H -2.074 0.697 -0.360", "H 0.303 1.800 1.615", "H 1.125 0.108 3.024", "H 0.014 0.032 1.919"], "the products' complex": ["O -0.722 -3.531 0.309", "Si -0.237 -1.991 0.035", "O -1.356 -1.330 -0.991", "O 1.245 -2.029 -0.648", "O -0.295 -1.107 1.392", "Si -0.683 2.183 0.045", "O -1.908 1.352 -0.657", "O 0.368 1.320 0.848", "O -1.473 3.365 0.879", "F 0.085 2.970 -1.167", "O 2.471 0.348 -0.412", "H -0.115 -4.136 0.761", "H -1.369 -1.621 -1.916", "H 1.778 -1.186 -0.596", "H -1.755 0.394 -0.825", "H -0.044 -0.124 1.265", "H -0.936 3.988 1.390", "H 3.223 0.338 0.199", "H 1.723 0.798 0.089"]}, "run_times": ["search by a learned potential (OrbMol-v2) plus a model of solvation, 2 runs (15 to 19 atoms): 152 to 855 s each on 16 vCPUs (AMD EPYC).", "convergence of saddles, with the descents to their ends, by B3LYP-D4 in C-PCM water, in PySCF, 2 runs (19 atoms): 398 to 497 s each on 8 vCPUs (AMD EPYC, Intel Xeon).", "relaxation of the lowest candidates by B3LYP-D4 in C-PCM water, in PySCF, 4 runs (15 to 19 atoms): 238 to 308 s each on 8 vCPUs (AMD EPYC, Intel Xeon).", "vibrations by B3LYP-D4 in C-PCM water, in PySCF, 6 runs (15 to 19 atoms): 172 to 327 s each on 16 vCPUs (AMD EPYC).", "search by a learned potential (OrbMol-v2) plus a model of solvation, 4 runs (2 to 9 atoms): 11 to 208 s each on 4 vCPUs (AMD EPYC).", "relaxation of the lowest candidates by B3LYP-D4 in C-PCM water, in PySCF, 4 runs (2 to 9 atoms): 12 to 61 s each on 4 vCPUs (AMD EPYC).", "vibrations by B3LYP-D4 in C-PCM water, in PySCF, 4 runs (2 to 9 atoms): 7 to 67 s each on 4 vCPUs (AMD EPYC).", "def2-TZVPD single points in PySCF, in four functionals in SMD water, and in ωB97M-V also in C-PCM and a vacuum, 10 runs (2 to 19 atoms): 11 to 542 s each on 4 vCPUs (AMD EPYC, Intel Xeon)."]}